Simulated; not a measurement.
{"formula": "Al2GeO4F2", "space_group": "Pnma", "property": "point defect", "of": {"defect": "interstitial H"}, "method": {"name": "HSE06 supercell at one k-point, with the atoms held where r²SCAN left them after a search in PBEsol, and corrected for its size", "program": "VASP 6.6.1, with our DFT code for the band gap and the permittivities, and pydefect 0.10.1 for the correction", "known_error": "Hydrogen's levels were 0.09 eV from measured ones on average in eight semiconductors, though in wide gaps it came out deep where a shallow state is also seen."}, "notes": ["Charges from +1 to −1 were calculated, in a supercell of 72 atoms whose images lie 9.5 Å apart. There, at one mean-value k-point, away from Γ, VASP relaxed eleven defect structures with PBEsol, and then, with r²SCAN, the best at each charge that the defect held. A relaxation stops, often at its first step in the second functional, once it is predicted to gain under 4 meV more in the first or 8 meV in the second, and that gain is counted. One that runs out of steps may have up to 50 meV left. The size correction (after Kumagai and Oba) uses a static permittivity of 6.6 to 7.0 by axis.", "Only its likeliest places were calculated, so a lower one may have been missed. Only the nearest neighbours are listed, so longer bonds may be left out.", "The remaining notes are on the crystal's structure and ground state.", "The gap in r²SCAN is typically 20 to 30% too narrow, by our tests."], "caution": "Some of these results are doubtful; see the notes after them.", "structure": {"cell": {"a": 8.988, "b": 8.529, "c": 4.758}, "sites": [["Al", "8d", 0.131, 0.082, 0.093], ["Ge", "4c", 0.4399, 0.25, 0.9003], ["O", "4c", 0.0345, 0.25, 0.2786], ["O", "4c", 0.2462, 0.25, 0.9563], ["O", "8d", 0.0088, 0.5838, 0.2063], ["F", "8d", 0.249, 0.5534, 0.8959]], "relaxed_in": "r²SCAN", "starting_structure": "a measured one from the Crystallography Open Database"}, "values": {"host_band_gap_eV": 6.47, "stable_charges": [1, -1], "transition_levels": [{"charges": "+1/-1", "above_valence_band_eV": 4.98, "below_conduction_band_eV": 1.49}]}, "ground_state": {"method": "r²SCAN", "program": "our DFT code", "energy_above_hull_meV_per_atom": 0, "magnetic_order": "none"}, "notes_on_the_results": {"notes": ["VASP then ran HSE06 on three of the defect's structures and on the perfect cell, with the atoms held. Those are the states that were stable in r²SCAN or might become so, and the hybrid hasn't tested any other charge. The valence-band top is the perfect cell's highest level, moved by r²SCAN's step from its k-point to the true top, and the gap of 6.5 eV is HSE06's by our DFT code.", "As the Fermi level rises through the gap, the defect's charge goes from +1 to −1. (+1/−1) lies 4.98 eV above the valence-band top and 1.49 eV below the conduction-band bottom. It takes more than one electron at once (negative U), and there the charge 0 lies 0.71 eV higher.", "Counting from the valence-band top, the study from r²SCAN's energies, in the same gap, has (+1/−1) at 4.92 eV.", "At a charge of +1, it has 1 O at 0.99 Å. At a charge of −1, it has 1 Ge at 1.52 Å.", "HSE06 often makes so wide a gap too narrow, by a few tenths of an eV or, in the widest, by over 2 eV, so levels may lie further from one edge or both than is given, and one just inside the true gap may be missed."]}, "run_times": {"this_property": ["Our DFT code, r²SCAN single point (36 atoms, 24 k-points): 13 s on 4 vCPUs (AMD EPYC).", "Our DFT code, HSE06 single point (36 atoms, 16 k-points): 64 s on 16 vCPUs (AMD EPYC).", "Our DFT code, r²SCAN single point with band energies (36 atoms, 54 k-points, bands at 4 k-points): 11 s on 16 vCPUs (AMD EPYC).", "Our DFT code, r²SCAN DFPT Γ-point phonons, permittivity and Born charges with their ground state (36 atoms, 24 k-points, further k-points of its own for the field's response): 81 s on 16 vCPUs (AMD EPYC).", "pydefect, finite-size charge corrections, 13 runs: 2 s each on 4 vCPUs (AMD EPYC), summing to 26 s.", "Its runs, timed or not, include those on the perfect crystal, and the semilocal search for the defect's structures."]}}